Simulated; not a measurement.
{"formula": "MoAs", "space_group": "P-6m2", "property": "plasma frequency and Fermi velocity", "method": {"name": "r²SCAN", "program": "The DFT code and BoltzTraP2 26.3.1", "known_error": "In our tests on 28 metals, its plasma frequencies missed the measured ones by 13% in the median and were mostly too high, most of all in the magnets Fe and FeSn, at 1.7 and 2.6 times the measured."}, "notes": ["BoltzTraP2 interpolated the bands from 484 irreducible k-points. The sums over the Fermi surface are at 300 K, without spin–orbit coupling. The plasma frequency is Drude's, unscreened. All electrons are taken to have one mean free path λ, which isn't calculated. Correlations that make electrons heavier are left out."], "structure": {"cell": {"a": 3.348, "c": 3.326}, "sites": [["Mo", "1a", 0, 0, 0], ["As", "1d", "1/3", "2/3", 0.5]], "relaxed_in": "r²SCAN", "starting_structure": "a calculated one from the Alexandria database"}, "values": {"plasma_frequency_eV": 4.99, "rms_fermi_velocity_1e5_m_per_s": 6.06, "resistivity_times_mean_free_path_1e-16_ohm_m2": 12.7, "lowest_plasma_frequency_eV": 4.73, "highest_plasma_frequency_eV": 5.48, "resistivity_times_mean_free_path_along_best_axis_1e-16_ohm_m2": 10.6, "resistivity_times_mean_free_path_along_worst_axis_1e-16_ohm_m2": 14.1}, "ground_state": {"method": "r²SCAN", "program": "dft", "energy_above_hull_meV_per_atom": 38, "magnetic_order": "none"}, "notes_on_the_results": {"notes": ["The plasma frequency is 4.73 eV in the ab plane and 5.48 along c, with a root mean square of 4.99. On their own k-mesh, these sums have 0.42 states per eV and atom at the Fermi level.", "The resistivity times λ is 14.1 × 10⁻¹⁶ Ω m² in the ab plane and 10.6 along c, with a harmonic mean of 12.7."]}, "run_times": {"this_property": ["r²SCAN single point with band energies, 3 runs (2 atoms, 12×12×12 k-mesh): from 7 s (bands at 192 k-points) to 10 s (bands at 320 k-points) on 4 vCPUs (AMD EPYC), summing to 25 s.", "BoltzTraP2, band interpolation and Boltzmann transport, 2 runs (2 atoms, 2 bands): 7 s (192 irreducible k-points) and 7 s (484 irreducible k-points) on 4 vCPUs (AMD EPYC).", "Together these used 2.6 vCPU-minutes."]}}